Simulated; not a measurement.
{"formula": "Li4CrNbO6", "space_group": "C2", "property": "magnetic ground state among collinear orders", "method": {"name": "r²SCAN+U (U = 1 eV on Cr)", "program": "dft", "known_error": "On oxides and halides with a U in our tests, it told rightly whether a magnet has a net moment or is an antiferromagnet in 158 of 184, missed measured ordered moments by 0.3 μB on average, and gave an order to 10 of 11 that really have none. Its competing phases and elements may have used any of our builds. Put on one zero, their energies agreed within 0.13 meV per atom in nine of ten, but about one magnetic run in fifty ended in another state."}, "notes": ["The moments are spins alone, and a site's is that within a sphere whose radius is about 0.4 of its atom's shortest bond.", "In our tests on oxides, the gap in r²SCAN with a U missed measured ones by 0.5 eV on average, and was about as often too wide as too narrow."], "caution": "Some of these results are doubtful; see the notes after them.", "values": {"magnetic_order": "antiferromagnetic", "kind_of_order_is_decided_in_this_method": false, "net_moment_μB_per_formula_unit": 0.0, "site_moments_μB": {"Cr": [2.41, -2.41]}, "list_of_orders": [{"order": "the ground state's order (spins opposed in 1/4 of the Cr–Cr pairs at 5.10 Å and all at 5.89 Å)", "energy_meV_per_magnetic_atom": -0.5}, {"order": "parallel spins", "energy_meV_per_magnetic_atom": 0}, {"order": "spins opposed in half of the Cr–Cr pairs at 5.10 Å and all at 5.89 Å", "energy_meV_per_magnetic_atom": 0.9}, {"order": "spins opposed in 3/4 of the Cr–Cr pairs at 5.10 Å and all at 5.89 Å", "energy_meV_per_magnetic_atom": 1.0}]}, "structure": {"cell": {"a": 5.104, "b": 8.836, "c": 5.105, "beta": 109.46}, "sites": [["Li", "2a", 0, 0, 0], ["Li", "2a", 0, 0.3176, 0], ["Li", "2a", 0, 0.674, 0], ["Li", "2b", 0, 0.1611, 0.5], ["Cr", "2b", 0, 0.829, 0.5], ["Nb", "2b", 0, 0.4949, 0.5], ["O", "4c", 0.2253, 0.6615, 0.7342], ["O", "4c", 0.2467, 0.486, 0.2705], ["O", "4c", 0.2476, 0.8383, 0.2689]], "relaxed_in": "r²SCAN+U (U = 1 eV on Cr)", "starting_structure": "a calculated one from the Open Quantum Materials Database"}, "ground_state": {"method": "r²SCAN+U", "program": "dft", "energy_above_hull_meV_per_atom": 19}, "notes_on_the_results": {"notes": ["By their coarse meshes of k-points, the list's energies can be several meV off.", "The magnetic order is undecided, since the lowest states are too close to rank with confidence. One of them has a net moment of 3.0 μB per formula unit, and the values are for another. Spins are opposed in 1/4 of the Cr–Cr pairs at 5.10 Å and in all at 5.89 Å. The spins form alternating (001) layers, 4.8 Å apart.", "This is the lowest state found from eight collinear starts. The list's distances and energies, per Cr, are from rougher runs with fewer k-points, on the structure relaxed from parallel spins. With the full k-points, and relaxed only where that promised a gain, this state lies 0.5 meV per Cr below parallel spins. Relaxing this order promised next to no gain, so its structure is the one to which the parallel start relaxed. The gap depends on the order: in r²SCAN+U and on the same k-points, another state, with a net moment of 3.0 μB per formula unit, has a gap that is 0.21 eV narrower. The list leaves out further states, from +1.1 up."]}}